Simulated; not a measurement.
{"formula": "Ca2CuZn", "space_group": "P4/mmm", "property": "optical response and colour of a metal", "method": {"name": "r²SCAN", "program": "dft", "known_error": "In our tests on 21 metals, its reflectance near 633 nm missed the measured one by 4 percentage points in the median, but by 19 to 28 in copper, TiN and AuAl₂, and in an earlier test by 38 in VN."}, "notes": ["The spectrum is that of independent particles, without local fields or spin–orbit coupling. The free electrons' damping isn't calculated, but taken as 0.1 eV. The transitions between bands are smeared by 0.1 eV, and their lifetimes, which would smooth peaks and dips, are left out.", "A reflectance is a flat surface's at normal incidence, and the colour is that of its mirror reflection in daylight. They and ε are means over polarisations. The film is free-standing and has that mean ε, and the sunlight is AM1.5G. The sphere is far smaller than the wavelength, and a value for a range is a mean over photon energy. The dip is the lowest clear local minimum from 390 to 750 nm, and its place is only rough.", "r²SCAN puts the filled d bands of Cu too high, so any transitions from them begin too low, in a true metal by some tenths of an eV.", "The lowest plasmon is taken as the first energy at which ε₁ rises through zero with an ε₂ under 2, or under 5 if that zero is sharp. The strongest peak of energy loss can lie far higher. Over 8 eV ε₁ often grazes zero, so the plasmon can be many eV wide, and another zero could have counted. Its energy hasn't been tested against measurement."], "caution": "The crystal's structure or ground state is in some doubt; see the notes after the results.", "values": {"unscreened_plasma_energy_of_free_electrons_eV": 6.09, "least_unscreened_plasma_energy_over_polarisations_eV": 5.88, "polarisation_of_plasmon_and_onset": "none, as they are those of the mean ε", "lowest_plasmon_eV": 11.26, "interband_onset_eV": null, "reflectance_percent": {"450 nm": 43, "550 nm": 44, "633 nm": 53, "650 nm": 56}, "permittivity_at_633_nm": {"ε1": -3.3, "ε2": 5.7}, "dip_in_reflectance": {"wavelength_nm": 460, "reflectance_percent": 43}, "interband_ε2": {"0.5 eV": 27, "0.75 eV": 13, "1 eV": 5.8, "1.25 eV": 2.1, "1.5 eV": 2.2, "2 eV": 5.6, "3 eV": 7.5, "5 eV": 3.8}, "plasmonic_quality_−ε1/ε2_at_633_nm": 0.58, "colour_CIELAB": {"L*": 73, "a*": 4, "b*": 2, "C*": 5}, "sunlight_absorbed_by_an_opaque_piece_percent": 30, "daylight_through_a_10_nm_film_percent": 50, "width_of_hyperbolic_range_eV": 0.0, "absorption_of_a_small_sphere_in_water_um2_per_um3": {"400 to 700 nm": 36, "700 to 1350 nm": 6.2}, "mean_interband_ε2_from_800_to_2500_nm": 7.6}, "structure": {"cell": {"a": 5.084, "c": 3.59}, "sites": [["Ca", "2e", 0, 0.5, 0.5], ["Cu", "1a", 0, 0, 0], ["Zn", "1c", 0.5, 0.5, 0]], "relaxed_in": "r²SCAN", "starting_structure": "a calculated one from the Alexandria database"}, "ground_state": {"method": "r²SCAN", "program": "dft", "energy_above_hull_meV_per_atom": 88, "magnetic_order": "none"}, "notes_on_the_results": {"notes": ["The free electrons' plasma energy is 6.09 eV (6.2 across c and 5.9 along c). With the transitions between bands, the lowest plasmon lies at 11.26 eV, where the mean ε₁ rises through zero and ε₂, with the free electrons' part, is 0.34.", "Up to 8 eV, the mean ε₂ of the transitions between bands has local peaks of 7.7 at 2.9 eV and 5.1 at 4.7 eV. It is already over 1 at 0.3 eV, the lowest energy that is looked at, so no onset is given. A clear window, in which it stays under 1 just above the plasmon, is looked for only where the plasmon lies under 5 eV.", "At 633 nm, by axis, ε is −4.1 + 4.2i across c and −1.6 + 8.7i along c. Depending on the polarisation, it reflects 57% across c and 44% along c, a contrast of 13 points.", "Between 0.5 and 5 eV, a small sphere of it in water absorbs with its most prominent peak at 3.80 eV, where its cross-section for each volume is 90 μm² per μm³ and ε is −2.1 + 3.8i. By 5 eV that cross-section has risen further, to 117. The sphere's plasmon needs ε₁ near −3.5 and a small ε₂.", "The remaining notes are on the crystal's structure and ground state.", "The crystal's relaxation began in space group Cmmm with 4 atoms in the primitive cell, and ended within 0.03 Å of the higher symmetry of space group P4/mmm.", "Another structure of this formula, one from OQMD in space group Amm2, lies 83 meV per atom below the crystal."]}, "run_times": {"this_property": ["r²SCAN single point with independent-particle optics (4 atoms, 648 k-points, 324-point k-mesh for the optics, 64 bands, k·p interpolation between the k-points): 18 s on 4 vCPUs (AMD EPYC)."]}}